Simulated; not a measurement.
{"formula": "K2Ga2As2O", "space_group": "C2/m", "property": "electric field gradients and quadrupole couplings", "method": {"name": "r²SCAN", "program": "dft", "known_error": "In our tests on 74 crystals, 83 quadrupole couplings of various elements lay typically 10% from the measured ones, and within 25% four times in five, though small ones can be far off."}, "notes": ["The gradients are for atoms at rest. Vzz is the tensor's principal value of largest size. A coupling is the size of eQVzz/h, for the isotope's tabulated quadrupole moment Q (Stone, IAEA, INDC(NDS)-0833, 2021).", "The remaining notes are on the crystal's structure and ground state.", "The gap in r²SCAN is typically 20 to 30% too narrow, by our tests."], "caution": "Some of these results are doubtful; see the notes after them.", "structure": {"cell": {"a": 12.035, "b": 3.997, "c": 7.67, "beta": 120.58}, "sites": [["K", "4i", 0.4469, 0, 0.691], ["Ga", "4i", 0.1721, 0, 0.0616], ["As", "4i", 0.1988, 0, 0.7514], ["O", "2a", 0, 0, 0]], "relaxed_in": "r²SCAN", "starting_structure": "a calculated one from the Alexandria database"}, "values": {"sites": {"K": {"Vzz_1e21_V_per_m2": 0.39, "asymmetry": 0.85, "isotope": "39K", "quadrupole_coupling_size_MHz": 0.562, "highest_NQR_line_MHz": 0.313}, "Ga": {"Vzz_1e21_V_per_m2": 2.04, "asymmetry": 0.29, "isotope": "69Ga", "quadrupole_coupling_size_MHz": 8.43, "highest_NQR_line_MHz": 4.27}, "As": {"Vzz_1e21_V_per_m2": -6.15, "asymmetry": 0.8, "Vzz_axis": "at 58° to its shortest bond (to Ga)", "isotope": "75As", "quadrupole_coupling_size_MHz": 46.3, "highest_NQR_line_MHz": 25.5}, "O": {"Vzz_1e21_V_per_m2": 10.9, "asymmetry": 0.1, "isotope": "17O", "quadrupole_coupling_size_MHz": 6.73, "highest_NQR_line_MHz": 2.02}}}, "ground_state": {"method": "r²SCAN", "program": "dft", "energy_above_hull_meV_per_atom": 6, "magnetic_order": "none"}, "notes_on_the_results": {"notes": ["By Löwdin's projections, As's p orbital along the axis of Vzz holds 1.44 electrons, and the two across it 1.28 each on average. These counts move charge from anions to cations, so they compare only between sites with like neighbours, and to about 0.03 electron. In our tests an imbalance of under 0.2 electron followed the gradient poorly.", "Where the asymmetry is near 1, Vzz's sign and axis say little."]}, "run_times": {"this_property": ["r²SCAN single point with electric field gradients (7 atoms, 240 k-points): 15 s on 4 vCPUs (Intel Xeon).", "r²SCAN single point (7 atoms, 240 k-points): 22 s on 4 vCPUs (Intel Xeon).", "Together these used 2.5 vCPU-minutes."]}}